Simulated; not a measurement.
{"material": "amorphous Be₀.₇Mg₀.₃O₀.₇₃N₀.₁₈ on InAs", "family": "amorphous insulators on silicon, germanium and other cubic channels", "design": {"channel": "InAs", "host": "Be", "guest": "Mg", "share": 0.3, "nitrogen": 0.2}, "what": "one cell of amorphous Be₀.₇Mg₀.₃O₀.₇₃N₀.₁₈", "formula": "Be54Mg23N14O56", "method": "Quenched from the melt with the learned potential PET-MAD, which also gave the vibrations, and relaxed with its cell in r²SCAN (our DFT code). The gap with vibrations is from one snapshot, so its difference from the gap at rest is noisy. A gap is at Γ. It passes over one filled level for every 20 anions, and up to as many empty ones that are spread over fewer than ten atoms. The optical permittivity is from r²SCAN in VASP.", "check_against_measurements": {"summary": "This method failed its check, against internal photoemission from one group on 12 channels and photoemission from seven groups on silicon. Between channels, a change in the insulator's conduction edge over the channel's valence edge was 0.68 eV off (root mean square), where 0.5 was allowed and predicting no change gives 0.70. A change of insulator was 0.69 eV off for electrons, against 0.64, and 0.87 for holes, against 0.92. Without silica, both were about twice as far off as predicting no change. Against internal photoemission, the conduction edges of insulators other than silica lay 0.5 eV too low on silicon, on average, and 0.5 eV too high on germanium. Barriers for holes were 0.7 eV too high on average, and Al₂O₃'s and HfO₂'s on silicon 0.9 to 2.3 eV too high. Nine of the alloy channels weren't compared, SiGe among them. The channel's gap, which the barrier for electrons subtracts, is unchecked, as are the density, the permittivity and the bonds.", "properties": {}}, "caveats": ["By our own rule, a cell is partly crystallised if its cations' strongest Bragg peak is over half a perfect crystal's. Glassy ones have 0.15 to 0.4 of it, and some lie between.", "The hybrid's gaps of these glasses can miss those of real films by about 2 eV either way. Silica's is 9.9 eV against a measured 8.9 (Afanas'ev and Stesmans, 2000)."], "quench_ps": 14.1, "partly_crystallised": false, "density_g_cm3": 2.52, "optical_permittivity_zz": 2.994, "gap_ev": {"r2scan": 3.9, "hse06": 4.817, "dielectric_dependent_pbe0": 6.274, "dielectric_dependent_pbe0_with_vibrations": 5.978}, "cations": {"Be": {"anions_around": 3.352, "median_bond_angstrom": 1.612}, "Mg": {"anions_around": 4.826, "median_bond_angstrom": 2.077}}, "largest_force_left_ev_angstrom": 0.037, "structure_from_learned_potential": {"lattice_angstrom": [[11.221, 0.0, 0.0], [0.0, 11.221, 0.0], [0.0, 0.0, 11.221]], "sites_fractional": [["Be", 0.5339, 0.3825, 0.0754], ["Be", 0.5056, 0.7208, 0.8247], ["O", 0.6614, 0.9015, 0.2939], ["O", 0.9687, 0.4675, 0.0094], ["O", 0.9673, 0.2882, 0.8504], ["O", 0.4416, 0.8527, 0.3038], ["O", 0.231, 0.5098, 0.9035], ["O", 0.7595, 0.1298, 0.913], ["Be", 0.6618, 0.029, 0.6068], ["Mg", 0.4927, 0.2363, 0.6389], ["O", 0.1526, 0.2728, 0.9937], ["Be", 0.7185, 0.5884, 0.8465], ["O", 0.9419, 0.3769, 0.3918], ["Mg", 0.8611, 0.2673, 0.0006], ["O", 0.4579, 0.3656, 0.962], ["O", 0.4579, 0.4937, 0.3132], ["O", 0.3398, 0.5553, 0.6975], ["Be", 0.4063, 0.8081, 0.9633], ["Be", 0.7831, 0.7739, 0.0076], ["Be", 0.7495, 0.6542, 0.2171], ["Mg", 0.8647, 0.9165, 0.7367], ["O", 0.1934, 0.7254, 0.6987], ["Be", 0.1466, 0.8373, 0.2928], ["O", 0.6923, 0.7338, 0.1125], ["Be", 0.2401, 0.239, 0.7299], ["O", 0.6429, 0.607, 0.3058], ["O", 0.5792, 0.603, 0.8604], ["N", 0.3178, 0.8867, 0.5276], ["Be", 0.8767, 0.469, 0.6688], ["Be", 0.4925, 0.299, 0.8429], ["Be", 0.6383, 0.1649, 0.8596], ["Be", 0.7471, 0.6009, 0.6006], ["Be", 0.085, 0.2265, 0.8812], ["N", 0.8016, 0.9139, 0.0509], ["Be", 0.3053, 0.6796, 0.7563], ["Be", 0.5914, 0.1071, 0.4674], ["O", 0.8327, 0.552, 0.1643], ["N", 0.4271, 0.6812, 0.4843], ["O", 0.0835, 0.7701, 0.5036], ["N", 0.6186, 0.2822, 0.7732], ["Mg", 0.5675, 0.6581, 0.0269], ["Be", 0.5906, 0.2771, 0.3042], ["O", 0.4409, 0.6711, 0.1489], ["O", 0.15, 0.516, 0.1883], ["Be", 0.3713, 0.7749, 0.2043], ["Mg", 0.9566, 0.9167, 0.1605], ["Be", 0.5176, 0.576, 0.2111], ["Be", 0.7417, 0.8472, 0.1833], ["Be", 0.4099, 0.106, 0.8106], ["Be", 0.9477, 0.7001, 0.2811], ["O", 0.5869, 0.5008, 0.1093], ["Mg", 0.8256, 0.2171, 0.7612], ["O", 0.9107, 0.926, 0.5106], ["O", 0.7826, 0.4047, 0.9004], ["Be", 0.921, 0.1668, 0.1898], ["Be", 0.8648, 0.0343, 0.977], ["O", 0.0539, 0.7591, 0.2178], ["Be", 0.3828, 0.9957, 0.0858], ["Be", 0.5374, 0.9293, 0.25], ["Be", 0.0658, 0.9486, 0.9394], ["O", 0.9159, 0.0889, 0.6793], ["Be", 0.1867, 0.8277, 0.5921], ["O", 0.7348, 0.5192, 0.7167], ["Be", 0.3923, 0.5695, 0.4064], ["Be", 0.0112, 0.2589, 0.3771], ["N", 0.3726, 0.2402, 0.7878], ["Mg", 0.131, 0.1285, 0.1008], ["O", 0.326, 0.2735, 0.2812], ["O", 0.3898, 0.3069, 0.5219], ["Mg", 0.2785, 0.4367, 0.2871], ["N", 0.1438, 0.1384, 0.7786], ["O", 0.531, 0.0793, 0.8817], ["N", 0.1191, 0.9572, 0.365], ["Mg", 0.0287, 0.2438, 0.6356], ["Be", 0.2122, 0.9937, 0.771], ["Be", 0.3857, 0.22, 0.4135], ["Be", 0.5946, 0.4879, 0.3559], ["Be", 0.0392, 0.8972, 0.4669], ["O", 0.5713, 0.2849, 0.1663], ["O", 0.2857, 0.1168, 0.4182], ["Be", 0.1379, 0.6575, 0.1571], ["Be", 0.2434, 0.9891, 0.4359], ["O", 0.9582, 0.9872, 0.8692], ["Mg", 0.5304, 0.9397, 0.7727], ["O", 0.9817, 0.1646, 0.4744], ["Mg", 0.8038, 0.2812, 0.4752], ["Be", 0.0986, 0.8153, 0.7585], ["Mg", 0.7946, 0.9683, 0.3803], ["Be", 0.867, 0.5611, 0.0265], ["O", 0.6693, 0.3729, 0.3648], ["O", 0.1678, 0.8834, 0.8751], ["Mg", 0.9695, 0.4429, 0.2179], ["O", 0.3198, 0.1152, 0.0766], ["O", 0.512, 0.0083, 0.139], ["Mg", 0.4434, 0.1674, 0.1964], ["Be", 0.2798, 0.385, 0.5447], ["Be", 0.3576, 0.7978, 0.4038], ["Be", 0.3396, 0.5876, 0.5661], ["O", 0.1056, 0.9473, 0.0701], ["O", 0.5102, 0.7847, 0.6907], ["O", 0.5232, 0.1738, 0.3648], ["Mg", 0.6302, 0.9773, 0.0064], ["O", 0.9847, 0.5937, 0.3561], ["Be", 0.0335, 0.0744, 0.3389], ["Mg", 0.1568, 0.5027, 0.7383], ["O", 0.5383, 0.8355, 0.9247], ["Mg", 0.1473, 0.6365, 0.4097], ["Be", 0.0329, 0.0476, 0.7462], ["O", 0.3352, 0.8686, 0.0668], ["Be", 0.1979, 0.846, 0.0187], ["N", 0.8235, 0.6603, 0.9221], ["O", 0.9483, 0.1229, 0.0579], ["O", 0.9599, 0.7643, 0.7388], ["Be", 0.9295, 0.4258, 0.8775], ["Mg", 0.6101, 0.7476, 0.4052], ["O", 0.9722, 0.5198, 0.7721], ["O", 0.834, 0.7706, 0.2728], ["O", 0.1832, 0.3449, 0.6472], ["N", 0.7185, 0.7291, 0.5543], ["Mg", 0.3179, 0.2506, 0.9651], ["Be", 0.2552, 0.6388, 0.9497], ["N", 0.5204, 0.0565, 0.5867], ["Be", 0.7, 0.3992, 0.7909], ["O", 0.3542, 0.9958, 0.7469], ["Mg", 0.1345, 0.4416, 0.0261], ["Be", 0.6481, 0.804, 0.6449], ["Be", 0.4221, 0.7861, 0.5784], ["N", 0.0855, 0.2012, 0.269], ["N", 0.7364, 0.1024, 0.5026], ["O", 0.2559, 0.7482, 0.3023], ["Mg", 0.7255, 0.4095, 0.1844], ["N", 0.3672, 0.6988, 0.8825], ["O", 0.6945, 0.9276, 0.7009], ["O", 0.8693, 0.3332, 0.6347], ["Mg", 0.4117, 0.5146, 0.8581], ["Mg", 0.9101, 0.7408, 0.5558], ["O", 0.1768, 0.7048, 0.0368], ["O", 0.9073, 0.0479, 0.2729], ["Be", 0.3909, 0.9933, 0.6028], ["O", 0.8756, 0.5542, 0.5541], ["Be", 0.8877, 0.0706, 0.5421], ["Be", 0.9296, 0.5044, 0.4398], ["Be", 0.2198, 0.1911, 0.3189], ["O", 0.1152, 0.9356, 0.6749], ["Be", 0.9232, 0.6538, 0.815], ["N", 0.2673, 0.5096, 0.4631], ["O", 0.8553, 0.2949, 0.1753]]}, "structure_after_r2scan": {"lattice_angstrom": [[11.193, 0.07, -0.129], [0.07, 11.078, 0.177], [-0.129, 0.177, 11.364]], "sites_fractional": [["Be", 0.5361, 0.3796, 0.0765], ["Be", 0.5103, 0.7183, 0.8262], ["O", 0.6624, 0.8955, 0.2892], ["O", 0.9649, 0.4606, 0.0096], ["O", 0.9541, 0.2891, 0.8547], ["O", 0.436, 0.8654, 0.3012], ["O", 0.2316, 0.5102, 0.9005], ["O", 0.7583, 0.1314, 0.9142], ["Be", 0.6624, 0.0248, 0.6087], ["Mg", 0.4897, 0.235, 0.6398], ["O", 0.15, 0.2717, 0.9848], ["Be", 0.7263, 0.5695, 0.8647], ["O", 0.9334, 0.3749, 0.3919], ["Mg", 0.8552, 0.273, 0.0021], ["O", 0.4627, 0.3603, 0.9614], ["O", 0.4588, 0.4981, 0.3141], ["O", 0.3496, 0.5597, 0.6969], ["Be", 0.4098, 0.8067, 0.9647], ["Be", 0.7862, 0.7735, 0.0102], ["Be", 0.7556, 0.6529, 0.2191], ["Mg", 0.8581, 0.9147, 0.7609], ["O", 0.1886, 0.7194, 0.7085], ["Be", 0.1503, 0.8361, 0.2831], ["O", 0.6968, 0.7319, 0.1129], ["Be", 0.2361, 0.2455, 0.7284], ["O", 0.6494, 0.603, 0.3066], ["O", 0.5851, 0.598, 0.8642], ["N", 0.3165, 0.8833, 0.5294], ["Be", 0.875, 0.4688, 0.665], ["Be", 0.4922, 0.2964, 0.8422], ["Be", 0.6376, 0.1651, 0.8569], ["Be", 0.7496, 0.6031, 0.5947], ["Be", 0.0771, 0.2287, 0.8757], ["N", 0.8037, 0.9149, 0.0512], ["Be", 0.3097, 0.6797, 0.758], ["Be", 0.5865, 0.1036, 0.4709], ["O", 0.8391, 0.55, 0.1678], ["N", 0.4388, 0.6836, 0.4816], ["O", 0.0847, 0.7677, 0.5095], ["N", 0.6172, 0.2834, 0.7694], ["Mg", 0.572, 0.6592, 0.0263], ["Be", 0.587, 0.2728, 0.3082], ["O", 0.4485, 0.6802, 0.1497], ["O", 0.1517, 0.5114, 0.1819], ["Be", 0.3742, 0.7805, 0.2035], ["Mg", 0.9584, 0.92, 0.1603], ["Be", 0.521, 0.5777, 0.2108], ["Be", 0.7458, 0.8448, 0.1825], ["Be", 0.4065, 0.1061, 0.8091], ["Be", 0.954, 0.6945, 0.2781], ["O", 0.5853, 0.4999, 0.1116], ["Mg", 0.8257, 0.2134, 0.758], ["O", 0.914, 0.9249, 0.5003], ["O", 0.7709, 0.4236, 0.8969], ["Be", 0.9182, 0.1677, 0.1899], ["Be", 0.8648, 0.0384, 0.9806], ["O", 0.0577, 0.755, 0.2125], ["Be", 0.3842, 0.9989, 0.0836], ["Be", 0.5387, 0.9308, 0.2459], ["Be", 0.0684, 0.9522, 0.942], ["O", 0.9079, 0.0799, 0.6778], ["Be", 0.1846, 0.8258, 0.5973], ["O", 0.7343, 0.5165, 0.7038], ["Be", 0.3951, 0.5764, 0.4039], ["Be", 0.0047, 0.2567, 0.3781], ["N", 0.3694, 0.2433, 0.7871], ["Mg", 0.1292, 0.1325, 0.1018], ["O", 0.3202, 0.2741, 0.2821], ["O", 0.3841, 0.3032, 0.5207], ["Mg", 0.2818, 0.4412, 0.2895], ["N", 0.1363, 0.1448, 0.7708], ["O", 0.53, 0.0791, 0.8784], ["N", 0.1188, 0.953, 0.3566], ["Mg", 0.0314, 0.2433, 0.6262], ["Be", 0.2096, 0.9965, 0.7675], ["Be", 0.3802, 0.2168, 0.4147], ["Be", 0.5946, 0.4869, 0.3604], ["Be", 0.0393, 0.8916, 0.4573], ["O", 0.5689, 0.2823, 0.1726], ["O", 0.2785, 0.1159, 0.4216], ["Be", 0.1377, 0.6532, 0.1512], ["Be", 0.2408, 0.9848, 0.4345], ["O", 0.9596, 0.9953, 0.8743], ["Mg", 0.5293, 0.9397, 0.7709], ["O", 0.9806, 0.1589, 0.4742], ["Mg", 0.8001, 0.2785, 0.4768], ["Be", 0.0985, 0.8165, 0.7632], ["Mg", 0.7908, 0.9683, 0.3778], ["Be", 0.8714, 0.5615, 0.0325], ["O", 0.6657, 0.3672, 0.3698], ["O", 0.1677, 0.8867, 0.8768], ["Mg", 0.9752, 0.4325, 0.2191], ["O", 0.3166, 0.1184, 0.0802], ["O", 0.5142, 0.0118, 0.1347], ["Mg", 0.4387, 0.1676, 0.1996], ["Be", 0.2783, 0.388, 0.5439], ["Be", 0.3608, 0.801, 0.4018], ["Be", 0.3541, 0.5863, 0.5655], ["O", 0.1094, 0.9477, 0.0712], ["O", 0.5115, 0.7828, 0.6925], ["O", 0.5159, 0.17, 0.3678], ["Mg", 0.6304, 0.9778, 0.0064], ["O", 0.9964, 0.5877, 0.3553], ["Be", 0.0291, 0.0726, 0.338], ["Mg", 0.1551, 0.5159, 0.7348], ["O", 0.5413, 0.8339, 0.925], ["Mg", 0.151, 0.6416, 0.4138], ["Be", 0.0285, 0.0473, 0.7447], ["O", 0.338, 0.8714, 0.0623], ["Be", 0.2014, 0.8467, 0.0178], ["N", 0.8274, 0.6615, 0.927], ["O", 0.9471, 0.1248, 0.0613], ["O", 0.9593, 0.7688, 0.7455], ["Be", 0.9245, 0.4293, 0.8764], ["Mg", 0.6151, 0.7454, 0.4052], ["O", 0.9687, 0.5221, 0.7727], ["O", 0.8394, 0.7668, 0.2725], ["O", 0.1806, 0.3547, 0.6433], ["N", 0.7197, 0.7363, 0.5543], ["Mg", 0.3165, 0.2515, 0.9607], ["Be", 0.2572, 0.6388, 0.947], ["N", 0.5186, 0.0536, 0.5915], ["Be", 0.6934, 0.4046, 0.7816], ["O", 0.3504, 0.9978, 0.7448], ["Mg", 0.1334, 0.4414, 0.0216], ["Be", 0.6484, 0.8018, 0.6484], ["Be", 0.4267, 0.7845, 0.5776], ["N", 0.0781, 0.2059, 0.2685], ["N", 0.7324, 0.0974, 0.5012], ["O", 0.2607, 0.7472, 0.3029], ["Mg", 0.7252, 0.4116, 0.1961], ["N", 0.3717, 0.6975, 0.8842], ["O", 0.6939, 0.924, 0.7075], ["O", 0.8719, 0.3308, 0.6316], ["Mg", 0.417, 0.5129, 0.8596], ["Mg", 0.9102, 0.7488, 0.5635], ["O", 0.1806, 0.7036, 0.0343], ["O", 0.9032, 0.0479, 0.2722], ["Be", 0.3872, 0.9922, 0.6029], ["O", 0.8805, 0.5575, 0.5502], ["Be", 0.8861, 0.0624, 0.5412], ["Be", 0.9317, 0.5044, 0.4387], ["Be", 0.2133, 0.1936, 0.3202], ["O", 0.1157, 0.9356, 0.6759], ["Be", 0.9221, 0.6549, 0.8191], ["N", 0.2745, 0.5153, 0.4635], ["O", 0.8489, 0.2939, 0.1746]]}, "run_times": ["r²SCAN and HSE06 on the channel's crystal in our DFT code (8 atoms): 52 s on 16 vCPUs (AMD EPYC).", "melt, quench and vibrations of the glass with PET-MAD, 6 runs (147 atoms): 3,899 to 4,101 s each on 4 vCPUs (AMD EPYC).", "r²SCAN relaxation of the glass in our DFT code, 6 runs (147 atoms): 151 to 404 s each on 16 vCPUs (AMD EPYC, Intel Xeon).", "levels of the glass in our DFT code, once with HSE06 and twice with dielectric-dependent PBE0, 6 runs (147 atoms): 211 to 841 s each on 16 vCPUs (AMD EPYC, Intel Xeon).", "melt and quench of the insulator on the channel with PET-MAD, 10 runs (328 atoms): 1,598 to 2,712 s each on 16 vCPUs (AMD EPYC).", "r²SCAN relaxation of the stack in our DFT code, 10 runs (328 atoms): 395 to 664 s each on 16 vCPUs (AMD EPYC, Intel Xeon)."]}